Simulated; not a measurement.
{"formula": "CuSnIrS4", "space_group": "Imma", "property": "Mössbauer parameters", "of": {"nucleus": "119Sn"}, "method": {"name": "r²SCAN", "program": "dft", "known_error": "In our tests its isomer shifts missed 27 measured ones by 0.12 mm/s on average, and its splittings were typically a quarter off, and too large for tin(II)."}, "notes": ["The parameters are for atoms at rest. Velocities are for the γ ray of 23.87 keV. The splitting has the sign of eQVzz, for the excited level's tabulated quadrupole moment Q of −132 mb (Stone, IAEA, INDC(NDS)-0833, 2021).", "The isomer shift is against CaSnO₃ or SnO₂, from the density at the nucleus by a straight line that is fitted to the measured shifts of 27 sites. How well it ranks similar crystals hasn't been tested.", "Spin–orbit coupling is left out, which can move the gradients at and beside Sn and Ir. In our tests it moved some heavy elements' by next to nothing, and Bi's in Bi₂Se₃ by over half.", "The remaining notes are on the crystal's structure and ground state.", "r²SCAN puts Cu's and Ag's filled d levels too high, so such a compound's gap is typically 0.6 to 1.1 eV too narrow, and can close."], "structure": {"cell": {"a": 7.199, "b": 7.225, "c": 10.12}, "sites": [["Cu", "4e", 0, 0.25, 0.6223], ["Sn", "4c", 0.25, 0.25, 0.25], ["Ir", "4a", 0, 0, 0], ["S", "8h", 0, 0.0011, 0.7647], ["S", "8i", 0.2207, 0.25, 0.0003]], "relaxed_in": "r²SCAN", "starting_structure": "a calculated one from the Alexandria database"}, "values": {"sites": {"Sn": {"isomer_shift_mm_per_s": 1.58, "quadrupole_splitting_mm_per_s": 0.51, "Vzz_1e21_V_per_m2": -5.88, "asymmetry": 0.55, "Vzz_axis": "at 32° to its shortest bond (to S)"}}}, "ground_state": {"method": "r²SCAN", "program": "dft", "energy_above_hull_meV_per_atom": 0, "magnetic_order": "none"}, "notes_on_the_results": {"notes": ["By Löwdin's projections, Sn's valence shell holds 1.27 s and 1.94 p electrons, of which the p orbital along the axis of Vzz holds 0.67 electrons, and the two across it 0.64 each on average. These counts move charge from anions to cations, so they compare only between sites with like neighbours, and to about 0.03 electron. In our tests an imbalance of under 0.2 electron followed the gradient poorly. In a few test crystals an s electron was worth about +3.6 mm/s of shift, and a p electron −0.4."]}, "run_times": {"this_property": ["r²SCAN single point with electric field gradients (14 atoms, 144 k-points): 17 s on 4 vCPUs (AMD EPYC).", "r²SCAN single point (14 atoms, 144 k-points): 21 s on 4 vCPUs (AMD EPYC).", "Together these used 2.5 vCPU-minutes."]}}